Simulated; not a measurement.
{"formula": "Ba8Sb3PI4", "space_group": "R-3m", "property": "Bader charges", "method": {"name": "r²SCAN+rVV10, with Bader's analysis of the density", "program": "our DFT code", "known_error": "In our tests on over 100 crystals, our DFT code's and VASP's mean charges of an element differed by 0.01 e in the median, and by about 0.3 e at most, in perchlorates, where our DFT code's match a calculation with all the electrons."}, "notes": ["A Bader charge is not an oxidation state: in a salt it's usually smaller, and in an alloy it also counts how the atoms share the space.", "Our own script averages the atoms' charges, and gives any maximum of the density on a bond between two like atoms of a non-metal or metalloid to those atoms.", "The values leave out spin–orbit coupling.", "The remaining notes are on the crystal's structure and ground state.", "Without spin–orbit coupling, a narrow gap in r²SCAN+rVV10 of a compound of Sb, Te, Hg or Tl can be too wide as well as too narrow.", "With spin–orbit coupling a gap in r²SCAN+rVV10 is usually too narrow, so it needn't be nearer the real one than the gap without."], "values": {"mean_charges_e": {"Ba": 1.35, "Sb": -1.84, "P": -1.93, "I": -0.84}, "mean_basin_volumes_Å3": {"Ba": 31.2, "Sb": 58.6, "P": 47.8, "I": 57.5}}, "structure": {"cell": {"a": 9.94, "c": 24.642}, "sites": [["Ba", "6c", 0, 0, 0.2398], ["Ba", "18h", 0.1603, 0.8397, 0.5706], ["Sb", "9d", 0.5, 0, 0.5], ["P", "3b", 0, 0, 0.5], ["I", "3a", 0, 0, 0], ["I", "9e", 0.5, 0, 0]], "relaxed_in": "r²SCAN+rVV10", "starting_structure": "a calculated one from the Alexandria database"}, "ground_state": {"method": "r²SCAN+rVV10", "program": "our DFT code", "energy_above_hull_meV_per_atom": 10, "magnetic_order": "none"}, "run_times": {"this_property": ["Our DFT code, r²SCAN+rVV10 single point with Bader charges (16 atoms, 4×4×4 k-mesh): 63 s on 4 vCPUs (Intel Xeon)."]}}